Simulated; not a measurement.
{"formula": "Y2GeP", "space_group": "Cmcm", "property": "plasma frequency and Fermi velocity", "method": {"name": "r²SCAN", "program": "The DFT code and BoltzTraP2 26.3.1", "known_error": "In our tests on 28 metals, its plasma frequencies missed the measured ones by 13% in the median and were mostly too high, most of all in the magnets Fe and FeSn, at 1.7 and 2.6 times the measured."}, "notes": ["BoltzTraP2 interpolated the bands from 495 irreducible k-points. The sums over the Fermi surface are at 300 K, without spin–orbit coupling. The plasma frequency is Drude's, unscreened. All electrons are taken to have one mean free path λ, which isn't calculated. Correlations that make electrons heavier are left out."], "structure": {"cell": {"a": 4.158, "b": 22.266, "c": 3.972}, "sites": [["Y", "4c", 0, 0.0664, 0.25], ["Y", "4c", 0, 0.3125, 0.25], ["Ge", "4c", 0, 0.4581, 0.25], ["P", "4c", 0, 0.1879, 0.25]], "relaxed_in": "r²SCAN", "starting_structure": "a calculated one from the Alexandria database"}, "values": {"plasma_frequency_eV": 2.86, "rms_fermi_velocity_1e5_m_per_s": 4.8, "resistivity_times_mean_free_path_1e-16_ohm_m2": 31.0, "lowest_plasma_frequency_eV": 2.27, "highest_plasma_frequency_eV": 3.69, "resistivity_times_mean_free_path_along_best_axis_1e-16_ohm_m2": 17.5, "resistivity_times_mean_free_path_along_worst_axis_1e-16_ohm_m2": 50.9}, "ground_state": {"method": "r²SCAN", "program": "dft", "energy_above_hull_meV_per_atom": 8, "magnetic_order": "none"}, "notes_on_the_results": {"notes": ["The plasma frequency is 3.69 eV along c, 2.39 along a and 2.27 along b, with a root mean square of 2.86. On their own k-mesh, these sums have 0.31 states per eV and atom at the Fermi level.", "The resistivity times λ is 17.5 × 10⁻¹⁶ Ω m² along c, 50.1 along b and 50.9 along a, with a harmonic mean of 31.0."]}, "run_times": {"this_property": ["r²SCAN single point with band energies (8 atoms, 240 k-points, bands at 96 k-points): 15 s on 4 vCPUs (AMD EPYC).", "r²SCAN single point with band energies, 4 runs (8 atoms, 240 k-points): from 9 s (bands at 320 k-points) to 20 s (bands at 495 k-points) on 16 vCPUs (AMD EPYC), summing to 49 s.", "BoltzTraP2, band interpolation and Boltzmann transport, 3 runs (8 atoms, 4 bands): from 4 s (96 irreducible k-points) to 5 s (495 irreducible k-points) on 4 vCPUs (AMD EPYC), summing to 13 s.", "Together these used 15 vCPU-minutes."]}}